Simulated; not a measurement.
{"formula": "CaCo2Ga5", "space_group": "Immm", "property": "orbital make-up of the electronic states", "method": {"name": "r²SCAN, with Löwdin's projections of the states", "program": "our DFT code", "known_error": "In our tests on 61 crystals, our DFT code and VASP agreed within 0.05 eV on a centre and 1 point on a share nine times in ten, but another choice of orbitals often changes a share by 10 to 60% of itself, and typically moves a centre by 0.1 eV, or by 0.3 for an early metal's d and 0.7 for a metal's p."}, "notes": ["Our DFT code projects the states on free atoms' orbitals, made orthogonal by Löwdin's method, and our own script averages over energy, so counts and shares are approximate.", "A shell's centre is the mean energy of the middle 80% of its filled states, over all its element's atoms, and its marks are the means around their 10% and 90% points. Its count includes its share of the bonds, so a formally empty shell has one too.", "Energies are from the Fermi level, and states are counted down to −12 eV, or −17 for Ga 4s and Ga 4p. A shell may have gaps between its marks, so its centre is a mean and needn't be a level. Weight in a distant band can pull a mark far out, and the centre too.", "Densities of states are of both spins, and are converged to about 5%, except beside narrow peaks and in dips. Those at the Fermi level are averaged over about 0.1 eV, so beside a steep edge they take in its tail.", "The rest of the states lies in shells that aren't named, such as most elements' outer s, or in no orbital, as between the atoms. Most metals' empty p shells aren't projected on, so their neighbours' counts and shares take in part of that weight.", "The empty d shell of Ca is projected on for the shares, and not for the counts.", "The d shell of Ca is wide enough to take in part of the neighbours' states, so its weight at the Fermi level can be too high.", "The remaining notes are on the crystal's structure and ground state.", "r²SCAN puts the magnetic metals Cr, Fe and Co too low in energy beside many of their compounds, so one that has been made can seem unstable, most of all where that element is among its competing phases."], "values": {"filled_shells": {"Co 3d": {"electrons_per_atom": 8.0, "centre_eV": -1.49, "lower_mark_eV": -3.1, "upper_mark_eV": -0.5}, "Ga 4s": {"electrons_per_atom": 1.1, "centre_eV": -6.39, "lower_mark_eV": -9.9, "upper_mark_eV": -2.5}, "Ga 4p": {"electrons_per_atom": 2.2, "centre_eV": -3.5, "lower_mark_eV": -8.3, "upper_mark_eV": -0.6}}, "states_at_the_fermi_level_per_eV_per_atom": 0.57, "mean_states_per_eV_per_atom_in_ranges_from_the_fermi_level": {"−1.5 to 0 eV": 1.02, "−0.3 to 0 eV": 0.63, "0 to 0.3 eV": 0.48, "0 to 1.5 eV": 0.34}, "shares_at_the_fermi_level_percent": {"Co 3d": 50, "Ga 4p": 35, "Ca 3d": 6, "Ga 4s": 4, "the rest": 5}, "states_at_the_fermi_level_per_eV_per_atom_of_its_element": {"Ca 3d": 0.27, "Co 3d": 1.15, "Ga 4s": 0.034, "Ga 4p": 0.32}}, "structure": {"cell": {"a": 3.908, "b": 6.83, "c": 9.87}, "sites": [["Ca", "2a", 0, 0, 0], ["Co", "4j", 0.5, 0, 0.271], ["Ga", "2d", 0.5, 0, 0.5], ["Ga", "8l", 0, 0.1971, 0.3415]], "relaxed_in": "r²SCAN", "starting_structure": "a calculated one from the Alexandria database"}, "ground_state": {"method": "r²SCAN", "program": "our DFT code", "energy_above_hull_meV_per_atom": 78, "magnetic_order": "none"}, "notes_on_the_results": {"notes": ["Within 1.5 eV of the Fermi level the density of states, per eV and atom and averaged over about 0.1 eV, is highest (1.83) at −1.15 eV. It stays above half of that from −1.63 to −0.88 eV, which reaches beyond those 1.5 eV. Within 1.5 eV of the Fermi level it is lowest (0.27) at +0.70 eV."]}, "run_times": {"this_property": ["Our DFT code, r²SCAN single point with density of states, 2 runs (8 atoms, 11×11×11 k-mesh, 19×19×19 k-mesh for the density of states): 38 to 57 s each on 16 vCPUs (AMD EPYC).", "Of these, the runs added for the analysis of the shells (methods run: r²SCAN) used 10 vCPU-minutes.", "Of these, the runs added for the analysis of the Fermi level (methods run: r²SCAN) used 15 vCPU-minutes.", "A calculation may also rest on runs that weren't added for it."]}}